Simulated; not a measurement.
{"formula": "Ag7Ga2", "space_group": "P-31m", "property": "plasma frequency and Fermi velocity", "method": {"name": "r²SCAN", "program": "The DFT code and BoltzTraP2 26.3.1", "known_error": "In our tests on 28 metals, its plasma frequencies missed the measured ones by 13% in the median and were mostly too high, most of all in the magnets Fe and FeSn, at 1.7 and 2.6 times the measured."}, "notes": ["BoltzTraP2 interpolated the bands from 421 irreducible k-points. The sums over the Fermi surface are at 300 K, without spin–orbit coupling. The plasma frequency is Drude's, unscreened. All electrons are taken to have one mean free path λ, which isn't calculated. Correlations that make electrons heavier are left out."], "values": {"plasma_frequency_eV": 7.26, "rms_fermi_velocity_1e5_m_per_s": 11.2, "resistivity_times_mean_free_path_1e-16_ohm_m2": 11.0, "lowest_plasma_frequency_eV": 7.04, "highest_plasma_frequency_eV": 7.66, "resistivity_times_mean_free_path_along_best_axis_1e-16_ohm_m2": 11.0, "resistivity_times_mean_free_path_along_worst_axis_1e-16_ohm_m2": 11.1}, "structure": {"cell": {"a": 5.035, "c": 7}, "sites": [["Ag", "1a", 0, 0, 0], ["Ag", "6k", 0.3366, 0, 0.3308], ["Ga", "2c", "1/3", "2/3", 0]], "relaxed_in": "r²SCAN", "starting_structure": "a calculated one from the Alexandria database"}, "ground_state": {"method": "r²SCAN", "program": "dft", "energy_above_hull_meV_per_atom": 31, "magnetic_order": "none"}, "notes_on_the_results": {"notes": ["The plasma frequency is 7.04 eV in the ab plane and 7.66 along c, with a root mean square of 7.26. On their own k-mesh, these sums have 0.28 states per eV and atom at the Fermi level.", "The resistivity times λ is 11.0 × 10⁻¹⁶ Ω m² in the ab plane and 11.1 along c, with a harmonic mean of 11.0.", "The remaining notes are on the crystal's structure and ground state.", "The crystal lies 31 meV per atom above another structure of this formula, one built by analogy in space group P-62m."]}, "run_times": {"this_property": ["r²SCAN single point with band energies (9 atoms, 384 k-points, bands at 69 k-points): 18 s on 4 vCPUs (AMD EPYC).", "r²SCAN single point with band energies, 4 runs (9 atoms, 384 k-points): from 10 s (bands at 182 k-points) to 14 s (bands at 320 k-points) on 16 vCPUs (AMD EPYC), summing to 48 s.", "BoltzTraP2, band interpolation and Boltzmann transport, 3 runs (9 atoms, 5 bands): from 9 s (69 irreducible k-points) to 13 s (421 irreducible k-points) on 4 vCPUs (AMD EPYC), summing to 33 s.", "Together these used 16 vCPU-minutes."]}}